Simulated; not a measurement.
{"formula": "Pd2AuF11", "space_group": "Ibam", "property": "Bader charges", "method": {"name": "r²SCAN+rVV10, with Bader's analysis of the density", "program": "our DFT code", "known_error": "In our tests on over 100 crystals, our DFT code's and VASP's mean charges of an element differed by 0.01 e in the median, and by about 0.3 e at most, in perchlorates, where our DFT code's match a calculation with all the electrons."}, "notes": ["Sites are numbered by element in the order of the structure's list, and are given only where an element's atoms differ by 0.05 e or more.", "A Bader charge is not an oxidation state: in a salt it's usually smaller, and in an alloy it also counts how the atoms share the space.", "Our own script averages the atoms' charges, and gives any maximum of the density on a bond between two like atoms of a non-metal or metalloid to those atoms.", "The values leave out spin–orbit coupling."], "caution": "The crystal's structure or ground state is in some doubt; see the notes after the results.", "structure": {"cell": {"a": 7.833, "b": 10.412, "c": 10.62}, "sites": [["Pd", "8j", 0.2214, 0.4044, 0], ["Au", "4a", 0, 0, 0.25], ["F", "4d", 0.5, 0, 0], ["F", "8j", 0.0676, 0.826, 0], ["F", "16k", 0.1461, 0.3016, 0.1307], ["F", "16k", 0.1891, 0.0243, 0.1312]], "relaxed_in": "r²SCAN+rVV10", "starting_structure": "a calculated one from the Alexandria database"}, "values": {"mean_charges_e": {"Pd": 1.9, "Au": 1.58, "F": -0.49}, "charges_of_unlike_sites_e": {"F1": -0.61, "F2": -0.47, "F3": -0.46, "F4": -0.5}, "mean_basin_volumes_Å3": {"Pd": 10.6, "Au": 20.0, "F": 14.7}}, "ground_state": {"method": "r²SCAN+rVV10", "program": "our DFT code", "energy_above_hull_meV_per_atom": 84, "magnetic_order": "none"}, "notes_on_the_results": {"notes": ["The basins leave out 6% of the cell, where the density is under 0.001 electrons per bohr³.", "The remaining notes are on the crystal's structure and ground state.", "In our tests on compounds of Rh, Ir, Pd, Pt or Au with oxygen or a halogen, so narrow a gap in r²SCAN+rVV10 was typically 45 to 65% narrower than HSE06's, which may itself be too wide."]}, "run_times": {"this_property": ["Our DFT code, r²SCAN+rVV10 single point with Bader charges (28 atoms, 96 k-points): 21 s on 16 vCPUs (AMD EPYC)."]}}